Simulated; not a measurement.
{"step": "Al(Me-amd)Cl* → Al(Me-amd)* + Cl*", "abbreviations": {"Me-amd": "N,N'-dimethylacetamidinate, C4H9N2"}, "face": "Al₃Sc(111)", "about": "Part of a network of reactions for the thermal atomic layer deposition of Al3Sc on itself. The slab was cut from the crystal at rev-vdW-DF2's lattice (a = 4.094 Å), and is 7.3 Å thick, with its lowest 50% of atoms held and Al and Sc outermost. In rev-vdW-DF2 it had the lowest surface energy of 9 endings of 5 low-index faces that aren't polar, each in its smallest cell, at chemical potentials midway between those of the film's equilibria with its two neighbouring solids. In rev-vdW-DF2's tests of this slab with Cl, CO and an adatom, a finer k-mesh than the energies' moved an energy of adsorption by up to 0.03 eV (2.3%), a wider cell (where the site was the same) by 0.04 eV (2.8%), and more held layers by 0.11 eV (7.6%), where the percentages are of those energies' mean size.", "method": "Plane-wave PAW DFT in our DFT code. rev-vdW-DF2 made the structures and vibrations, from starts that learned potentials proposed, and r²SCAN+rVV10, optB88-vdW and RPBE are single points on those structures. optB88-vdW is close kin to rev-vdW-DF2, so their agreement shows little, and RPBE has no dispersion, so it binds large fragments too weakly. A star marks what is adsorbed. Each fragment is alone in its cell on a clean face, where a film that grows is crowded and rough. Energies are electronic, with no zero-point energy unless they say so. The slab is Al48Sc16, with its lowest 32 atoms held, in a cell of 1.16 nm² by 27.5 Å, with a dipole correction. Its k-mesh is 2×2 shifted for structures and 3×3 shifted for energies, which are extrapolated from a Gaussian smearing of 0.2 eV. Each energy had a search for lower electronic states. rev-vdW-DF2's also tested for a magnet, and the other methods have spin only where it found one. Wavenumbers are with the slab held still, so by the reduced mass the stretch of a bond to one of its atoms is too low, by up to about half where that atom is much the lighter. Reactants and products are each at their lowest found, and apart, from runs that aren't among those timed here. Atoms count as bonded within 1.22 times the sum of their covalent radii plus 0.1 Å, and hollows of different stacking aren't told apart.", "search": "The learned potential PET-MAD began 18 scans and 40 guesses with the bonds half made, and refined the lowest, which it also tried at 24 other places. Another learned potential climbed from 32 copies of the lowest tops. DFT tried 3 of the lowest paths, and a lower one may exist. Moves between sites and conformers are taken to be faster than the step. One calculator jumped between all these structures, which is the likely cause of any warning on its trajectory's energy.", "known_errors": ["Against 15 barriers of small molecules on Ru, Rh, Ir and NiAl, derived from measurements (three are those of functionals that match molecular beams, one of them RPBE), the mean absolute error was 0.41 eV (46% of the mean size) in rev-vdW-DF2, 0.50 (55%) in r²SCAN+rVV10, 0.35 (39%) in optB88-vdW and 0.16 (18%) in RPBE. On average rev-vdW-DF2 put the 7 from the gas 0.56 eV (77%) too low, the 5 splittings on the surface 0.29 eV (31%) too low and the 3 recombinations 0.28 eV (22%) too high. In rev-vdW-DF2, 29 differences between them of over 0.2 eV (0.87 on average) were 58% off, and 86% had the right sign. So rev-vdW-DF2 missed our pass mark (0.2 eV and 25%, with differences under 50% off and 85% right in sign). RPBE met it. Trends between faces are barely tested. No measured case had a halogen, a precursor or a large ligand, or was on Mo or a silicide.", "In all 26 whole reactions that were checked against tabulated enthalpies (of metal halides, carbonyls and RuO₄), all four methods put the way from the gaseous precursor to the film too far uphill, by a mean 1.6 to 1.9 eV a molecule (47% to 57% of the mean size). Their spread doesn't show this error, and how it's shared among the steps is unknown.", "A random 162 steps were searched again on PET-MAD alone, about three times as hard and from another seed. In rev-vdW-DF2 its top was over 0.1 eV lower (about 14% of a typical barrier) in 24, and that much higher in 11. Only 10 of the lower ones were converged saddles that lead to the products, and those were at most 0.5 eV lower.", "As a test of the program alone, VASP made r²SCAN+rVV10 single points on the same structures for 1099 steps of smaller fragments without spin. Its barriers differed from our DFT code's by a mean 0.004 eV (0.6% of their mean size), and by at most 0.03."], "outcome": "The top is a saddle that was converged on DFT's forces, with a negative curvature along its mode. DFT relaxations from its two sides gave the structures before and after it. Those could stop at 0.05 eV/Å, so either may be a shelf and no true minimum.", "top_above_the_reactants_eV": {"rev-vdW-DF2": 0.32, "r²SCAN+rVV10": 0.32, "optB88-vdW": 0.32, "RPBE": 0.15, "range": "0.17 eV, 61% of their mean size (0.00 eV without RPBE)"}, "reaction_energy_eV": {"rev-vdW-DF2": 0.23, "r²SCAN+rVV10": 0.15, "optB88-vdW": 0.23, "RPBE": 0.32, "range": "0.17 eV, 73% of their mean size (0.08 eV without RPBE)", "signs": "agree"}, "rates": {"about": "By transition-state theory, at kT/h over the highest in free energy of the top and the two sides, with no tunnelling, diffusion or count of equivalent paths. Where two fragments meet, a constant is per site, and is to be multiplied by both coverages. The adsorbate's atoms vibrate harmonically on a rigid slab, with imaginary modes and those under 50 cm⁻¹ raised to that, which understates the entropy of what is loosely bound.", "°C": [200, 300, 400], "forward": {"rev-vdW-DF2_zero_point_change_to_the_top_eV": -0.01, "rev-vdW-DF2_prefactor_over_the_top_at_300_°C_per_s": "9.0e+12", "log10_rate_constant_per_s": {"rev-vdW-DF2": [9.1, 9.6, 9.9], "r²SCAN+rVV10": [9.6, 10.2, 10.5], "optB88-vdW": [9.0, 9.5, 9.9], "RPBE": [8.0, 8.7, 9.2], "range": [1.6, 1.5, 1.3], "range_without_RPBE": [0.6, 0.7, 0.6]}}, "backward": {"rev-vdW-DF2_zero_point_change_to_the_top_eV": -0.04, "rev-vdW-DF2_prefactor_over_the_top_at_300_°C_per_s": "1.8e+14", "log10_rate_constant_per_s": {"rev-vdW-DF2": [13.0, 13.1, 13.1], "r²SCAN+rVV10": [12.7, 13.1, 13.1], "optB88-vdW": [13.0, 13.1, 13.1], "RPBE": [13.0, 13.1, 13.1], "range": [0.3, 0.0, 0.0], "range_without_RPBE": [0.3, 0.0, 0.0]}}}, "in_rev-vdW-DF2": {"apart": {"Al(Me-amd)Cl*": "Al to 2 Al and 1 Sc; Cl to 1 Sc", "Al(Me-amd)*": "Al to 3 Al and 1 Sc; N to 1 Sc", "Cl*": "Cl to 1 Al and 1 Sc"}, "along_the_path": {"before": {"eV_against_the_top_on_the_structures_mesh": -0.36, "parting_Al1–Cl17_Å": 2.24, "bonded": "Al to 2 Al and 1 Sc; Cl to 1 Sc"}, "top": {"eV_against_the_top_on_the_structures_mesh": 0.0, "parting_Al1–Cl17_Å": 3.09, "bonded": "Al to 3 Al and 1 Sc; Cl to 1 Sc"}, "after": {"eV_against_the_top_on_the_structures_mesh": -0.02, "parting_Al1–Cl17_Å": 3.59, "bonded": "Al to 3 Al; Cl to 1 Sc"}}, "at_the_top": {"bonds_to_the_slab_Å": {"Al1–Al(s)": [2.65, 2.65, 2.82], "Al1–Sc(s)": [3.41], "Cl17–Sc(s)": [2.4]}, "own_bonds_Å": {"Al1–N6": 1.93, "C2–N6": 1.44, "Al1–C7": 2.35, "N6–C7": 1.34, "C7–C8": 1.49, "Al1–N12": 1.93, "C7–N12": 1.34, "N12–C13": 1.44}, "bader_charge_e": -0.36, "bader_charges_e": {"Al1": 1.2, "C2": 0.37, "N6": -1.37, "C7": 0.99, "C8": 0.02, "N12": -1.37, "C13": 0.37, "Cl17": -0.72}, "work_function_eV": {"clean": 4.43, "with_it": 3.57}, "d_band_centre_of_the_bonded_atoms_when_clean_eV": 1.95, "largest_move_of_a_slab_atom_Å": 0.37, "wavenumbers_cm-1": "52i 29 38 45 48 55 73 81 106 114 118 140 182 210 247 255 278 324 489 550 581 582 798 933 1008 1065 1084 1105 1126 1138 1253 1345 1382 1402 1415 1427 1438 1442 1444 1446 1500 1509 2895 2898 2945 2946 2951 2989 2990 3020 3054", "structure_Å": "Al1 0.00 0.00 1.94; C2 1.34 2.05 3.99; H3 1.54 2.73 3.15; H4 0.87 2.64 4.80; H5 2.32 1.67 4.35; N6 0.49 0.98 3.53; C7 0.04 -0.03 4.28; C8 0.29 -0.17 5.75; H9 1.26 -0.67 5.89; H10 0.34 0.81 6.24; H11 -0.48 -0.78 6.23; N12 -0.60 -0.92 3.52; C13 -1.08 -2.20 3.99; H14 -1.53 -2.73 3.13; H15 -0.27 -2.84 4.38; H16 -1.86 -2.10 4.76; Cl17 2.63 -1.50 2.57; Sc(s) 2.52 -1.45 0.17; Al(s) -0.37 -1.55 -0.18; Al(s) -1.78 1.03 0.01; Al(s) 1.16 1.11 -0.18"}}, "notes": ["In RPBE the top lies below the reactants or the products, so the barrier is only the rise to the higher of those."], "run_times": ["a search for a fragment's poses with the learned potential PET-MAD (81 atoms): 714 s on 16 vCPUs (AMD EPYC).", "a search for a step's saddles with the learned potential PET-MAD (81 atoms): 1,244 s on 16 vCPUs (AMD EPYC).", "rev-vdW-DF2 search for a saddle and its ends in our DFT code, with the learned potential PET-MAD choosing the steps, 2 runs (81 atoms): 355 to 406 s each on 16 vCPUs (AMD EPYC).", "rev-vdW-DF2 relaxation of a slab in our DFT code (64 atoms): 17 s on 16 vCPUs (AMD EPYC).", "rev-vdW-DF2 single point on a slab in our DFT code, with a search for lower electronic states, 3 runs (64 to 81 atoms): 16 to 233 s each on 16 vCPUs (AMD EPYC).", "r²SCAN+rVV10 single point on a slab in our DFT code, with a search for lower electronic states, 2 runs (64 to 81 atoms): 87 to 125 s each on 16 vCPUs (AMD EPYC).", "optB88-vdW single point on a slab in our DFT code, with a search for lower electronic states, 2 runs (64 to 81 atoms): 23 to 47 s each on 16 vCPUs (AMD EPYC).", "RPBE single point on a slab in our DFT code, with a search for lower electronic states, 2 runs (64 to 81 atoms): 19 to 34 s each on 16 vCPUs (AMD EPYC).", "searches for saddles and their ends with a learned potential, and not DFT (81 atoms): 34 s on one shared H100.", "rev-vdW-DF2 force constants of an adsorbate by finite differences in our DFT code, 3 runs (81 atoms): 316 to 483 s each on 16 vCPUs (AMD EPYC)."]}